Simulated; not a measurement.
{"formula": "BaAgAuGa2", "space_group": "Imm2", "property": "Bader charges", "method": {"name": "r²SCAN, with Bader's analysis of the density", "program": "our DFT code", "known_error": "In our tests on over 100 crystals, our DFT code's and VASP's mean charges of an element differed by 0.01 e in the median, and by about 0.3 e at most, in perchlorates, where our DFT code's match a calculation with all the electrons."}, "notes": ["Sites are numbered by element in the order of the structure's list, and are given only where an element's atoms differ by 0.05 e or more.", "A Bader charge is not an oxidation state: in a salt it's usually smaller, and in an alloy it also counts how the atoms share the space.", "Our own script averages the atoms' charges, and gives any maximum of the density on a bond between two like atoms of a non-metal or metalloid to those atoms.", "Electrons between the atoms, as in an electride, count as an atom's unless the density has a maximum there.", "The values leave out spin–orbit coupling."], "values": {"mean_charges_e": {"Ba": 1.31, "Ag": -0.28, "Au": -0.93, "Ga": -0.05}, "charges_of_unlike_sites_e": {"Ga1": -0.1, "Ga2": -0.01}, "mean_basin_volumes_Å3": {"Ba": 26.0, "Ag": 22.0, "Au": 27.7, "Ga": 20.2}}, "structure": {"cell": {"a": 4.65, "b": 4.634, "c": 10.77}, "sites": [["Ba", "2a", 0, 0, 0], ["Ag", "2b", 0, 0.5, 0.2404], ["Au", "2a", 0, 0, 0.3863], ["Ga", "2a", 0, 0, 0.6294], ["Ga", "2b", 0, 0.5, 0.7544]], "relaxed_in": "r²SCAN", "starting_structure": "a calculated one from the Alexandria database"}, "ground_state": {"method": "r²SCAN", "program": "our DFT code", "energy_above_hull_meV_per_atom": 29, "magnetic_order": "none"}, "run_times": {"this_property": ["Our DFT code, r²SCAN single point with Bader charges (5 atoms, 864 k-points): 41 s on 4 vCPUs (AMD EPYC)."]}}